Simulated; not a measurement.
{"material": "amorphous Al₀.₉Ta₀.₁O₁.₁₆N₀.₂₉ on monolayer WS₂", "family": "amorphous insulators on monolayer channels", "design": {"channel": "WS2", "host": "Al", "guest": "Ta", "share": 0.1, "nitrogen": 0.2}, "what": "one periodic stack of amorphous Al₀.₉Ta₀.₁O₁.₁₆N₀.₂₉ and monolayer WS₂, with two interfaces", "formula": "Al51Ta6W12H8N17O70S24", "method": "A stack is periodic, with one perfect trigonal prismatic sheet of 12 formula units between the two faces of a film of the insulator. The film was melted and quenched alone by the learned potential PET-MAD, with every mass set to 25 u, and four hydrogens on each face, which extra anions balance (two H₂O in an oxide). Restraints kept it within 21 Å, the anions apart, and each hydrogen on an anion near its face. That potential, with D3's dispersion, laid the sheet on the film and set the stack's height. Then r²SCAN+rVV10 relaxed its atoms for up to about eight steps at Γ, and r²SCAN at one other k-point lined up the sheet and the film's middle by the potentials at their atoms. The insulator's edges are medians over 6 cells of the glass alone, which PET-MAD quenched and r²SCAN relaxed. They are from PBE0 with 1/ε∞ of exact exchange, in one snapshot of PET-MAD's zero-point and 300 K vibrations. The sheet is cut from the 2H crystal, as r²SCAN+rVV10 relaxes that. Its edges are the free sheet's in HSE06, each moved as spin–orbit coupling moves r²SCAN's. The code is our DFT code, but for the crystal, the spin–orbit shifts and the glass's ε∞, which are VASP's.", "check_against_measurements": {"summary": "This method failed its check, against 20 barriers for holes by photoemission on MoS₂ and WS₂ of one or more layers. A change of insulator was 1.31 eV off (root mean square), where 0.5 was allowed and predicting no change gives 1.28. The values were 1.0 eV off, and the worst, one each of TiO₂ and ZnO, 2.5 eV. Three changes of channel on silica were 0.95 eV off, against 0.57. Six conduction edges by internal photoemission were from 0.4 eV too low to 1.4 eV too high. These figures are from before hydrogen was tethered to the anions in the melt. The channel's gap, which the barrier for electrons subtracts, is unchecked, as are the density, the permittivity and the bonds.", "properties": {}}, "caveats": ["The barriers rest on the dipoles of the film's faces, which the potential and the assumed amount of hydrogen set, and the standard errors leave that out. The potential feels no long-range field, and nothing keeps a film unpolarised. So a stack's barriers are for the film's middle, between faces whose own can differ by 2 eV. An insulator that is grown on a sheet may meet it quite differently, and its screening of the sheet's gap isn't included.", "A stack has a gap if r²SCAN gives it over 0.3 eV at its one k-point. The others are averaged in, and the mean is unsound if they are the majority.", "By our own rule, a cell is partly crystallised if its cations' strongest Bragg peak is over half a perfect crystal's. Glassy ones have 0.15 to 0.4 of it, and some lie between.", "The hybrid's gaps of these glasses can miss those of real films by about 2 eV either way. Silica's is 9.9 eV against a measured 8.9 (Afanas'ev and Stesmans, 2000).", "The quick quench leaves defects in some films, such as molecules of water, or silicon with under four anions."], "against_photoemission": "This very pair wasn't compared. In the check's Al₂O₃ on monolayer WS₂, the barrier for holes is 0.32 eV above one group's measured value. Nitrogen moves the valence edge, and this design may miss by another amount.", "this_stack": {"electron_barrier_ev": 1.615, "hole_barrier_ev": 2.147, "r2scan_gap_at_one_k_point_ev": 2.43}, "mean_of_all_stacks": {"electron_barrier_ev": 1.602, "hole_barrier_ev": 2.16, "percent_with_a_gap": 100.0}, "partly_crystallised": false, "strongest_bragg_peak_of_the_cations": 0.243, "closest_pair_across_without_hydrogen": {"atoms": "S–O", "angstrom": 2.93}, "hydrogens_on_no_anion": 0, "oxygens_with_two_or_more_hydrogens": 0, "quench_ps": 13.8, "structure_from_learned_potential": {"lattice_angstrom": [[10.97, 0.0, 0.0], [-5.485, 9.5, 0.0], [0.0, 0.0, 25.452]], "sites_fractional": [["W", 0.166, 0.6602, 0.0589], ["S", 0.8308, 0.3264, 0.9987], ["S", 0.8313, 0.3267, 0.1215], ["W", 0.3315, 0.9932, 0.0592], ["S", 0.9968, 0.6577, 0.9987], ["S", 0.9989, 0.6609, 0.12], ["W", 0.1648, 0.1598, 0.0595], ["S", 0.8301, 0.8256, 0.9979], ["S", 0.8332, 0.8266, 0.1203], ["W", 0.3313, 0.4928, 0.0597], ["S", 0.9964, 0.1591, 0.9989], ["S", 0.9978, 0.1595, 0.121], ["W", 0.4978, 0.8265, 0.0594], ["S", 0.1643, 0.4914, 0.998], ["S", 0.1645, 0.4939, 0.1207], ["W", 0.4984, 0.327, 0.0602], ["S", 0.1643, 0.9936, 0.9978], ["S", 0.1641, 0.9928, 0.1205], ["W", 0.6649, 0.6594, 0.0596], ["S", 0.3322, 0.3263, 0.9986], ["S", 0.3306, 0.3264, 0.1212], ["W", 0.8307, 0.992, 0.0598], ["S", 0.4982, 0.6593, 0.9983], ["S", 0.498, 0.6602, 0.1206], ["W", 0.6647, 0.1597, 0.06], ["S", 0.3322, 0.8273, 0.9973], ["S", 0.331, 0.8266, 0.1204], ["W", 0.8301, 0.4919, 0.0601], ["S", 0.4987, 0.1613, 0.9986], ["S", 0.4976, 0.1595, 0.1213], ["W", 0.9982, 0.8269, 0.0589], ["S", 0.6647, 0.4928, 0.9983], ["S", 0.6654, 0.4942, 0.1215], ["W", 0.9973, 0.3264, 0.0599], ["S", 0.6654, 0.9931, 0.9985], ["S", 0.6647, 0.9924, 0.1211], ["Al", 0.4711, 0.8418, 0.63], ["N", 0.0111, 0.3559, 0.4183], ["N", 0.3571, 0.3006, 0.5349], ["N", 0.7705, 0.9087, 0.519], ["O", 0.9968, 0.837, 0.4157], ["Al", 0.6802, 0.749, 0.835], ["Al", 0.6738, 0.8251, 0.5786], ["O", 0.3029, 0.4323, 0.4564], ["O", 0.8518, 0.0765, 0.7224], ["O", 0.2812, 0.9231, 0.6866], ["Al", 0.5022, 0.573, 0.4326], ["O", 0.3879, 0.2861, 0.3135], ["Al", 0.7128, 0.9139, 0.3755], ["N", 0.3447, 0.3131, 0.7976], ["O", 0.8401, 0.5097, 0.4239], ["Al", 0.0764, 0.9418, 0.8629], ["O", 0.0346, 0.2242, 0.8033], ["O", 0.2653, 0.0252, 0.8736], ["Ta", 0.6372, 0.4144, 0.6713], ["O", 0.2877, 0.7345, 0.3163], ["Al", 0.3334, 0.3089, 0.7216], ["N", 0.772, 0.1709, 0.508], ["Al", 0.9532, 0.7135, 0.7265], ["Al", 0.4191, 0.7161, 0.8174], ["O", 0.0916, 0.6489, 0.397], ["N", 0.5992, 0.2295, 0.3866], ["O", 0.3826, 0.0204, 0.7888], ["O", 0.5436, 0.2788, 0.8337], ["O", 0.6492, 0.9583, 0.6045], ["O", 0.658, 0.7497, 0.4245], ["O", 0.8082, 0.1142, 0.3408], ["N", 0.5511, 0.0519, 0.8798], ["O", 0.5887, 0.473, 0.7437], ["O", 0.5833, 0.8364, 0.3247], ["O", 0.7869, 0.8899, 0.7939], ["Al", 0.418, 0.9384, 0.7352], ["N", 0.3767, 0.4939, 0.6978], ["Al", 0.0617, 0.2523, 0.6504], ["Al", 0.534, 0.6031, 0.7328], ["Al", 0.6895, 0.9351, 0.7471], ["O", 0.0664, 0.8082, 0.3153], ["O", 0.6279, 0.3462, 0.5041], ["O", 0.3502, 0.875, 0.5881], ["O", 0.7888, 0.614, 0.6881], ["Al", 0.4785, 0.0447, 0.4187], ["N", 0.0742, 0.0618, 0.3621], ["O", 0.2904, 0.2009, 0.4184], ["Al", 0.4178, 0.5125, 0.6255], ["Al", 0.9573, 0.4723, 0.387], ["O", 0.6754, 0.4863, 0.3066], ["Al", 0.7282, 0.0113, 0.47], ["O", 0.8027, 0.4307, 0.8732], ["O", 0.6913, 0.5937, 0.8481], ["Al", 0.9692, 0.1499, 0.8725], ["O", 0.3784, 0.5991, 0.3888], ["Al", 0.8591, 0.599, 0.8485], ["O", 0.7137, 0.7799, 0.2248], ["O", 0.8893, 0.1991, 0.6149], ["Ta", 0.0022, 0.6413, 0.5454], ["Al", 0.5479, 0.4334, 0.5393], ["Al", 0.185, 0.7628, 0.6472], ["Al", 0.1659, 0.5996, 0.816], ["Al", 0.1645, 0.0051, 0.4175], ["O", 0.0061, 0.4627, 0.8022], ["O", 0.0503, 0.6508, 0.6953], ["O", 0.444, 0.2414, 0.687], ["O", 0.9912, 0.755, 0.886], ["Al", 0.6181, 0.1852, 0.5285], ["Al", 0.7517, 0.7508, 0.4832], ["O", 0.1786, 0.032, 0.4918], ["Al", 0.238, 0.2206, 0.3491], ["Al", 0.4129, 0.6939, 0.3293], ["Al", 0.9081, 0.1051, 0.5571], ["O", 0.6784, 0.2446, 0.272], ["O", 0.0462, 0.233, 0.5098], ["Al", 0.9521, 0.3115, 0.7633], ["Al", 0.5468, 0.4356, 0.8126], ["Al", 0.9447, 0.3164, 0.4861], ["O", 0.7681, 0.2232, 0.7847], ["O", 0.8103, 0.8082, 0.6099], ["O", 0.9614, 0.4735, 0.5135], ["O", 0.5207, 0.8784, 0.775], ["O", 0.2939, 0.9494, 0.3958], ["Al", 0.2408, 0.2059, 0.5929], ["Al", 0.9725, 0.17, 0.3761], ["O", 0.6431, 0.7732, 0.705], ["O", 0.8707, 0.397, 0.329], ["N", 0.7695, 0.3538, 0.6623], ["O", 0.28, 0.6618, 0.7608], ["Al", 0.4218, 0.078, 0.6478], ["O", 0.5643, 0.79, 0.8713], ["O", 0.3084, 0.699, 0.6595], ["Al", 0.7888, 0.4432, 0.2773], ["O", 0.1613, 0.3275, 0.3508], ["N", 0.1475, 0.1859, 0.7039], ["Al", 0.5443, 0.3597, 0.346], ["Al", 0.6611, 0.7466, 0.2887], ["O", 0.8007, 0.8303, 0.3334], ["O", 0.5024, 0.6935, 0.6017], ["Ta", 0.273, 0.9453, 0.5358], ["Al", 0.0027, 0.9212, 0.6222], ["Al", 0.3532, 0.1526, 0.8182], ["Ta", 0.7144, 0.2384, 0.8523], ["N", 0.966, 0.8802, 0.697], ["Al", 0.9842, 0.6863, 0.442], ["N", 0.0486, 0.0931, 0.5982], ["N", 0.0564, 0.3923, 0.6974], ["Al", 0.9633, 0.4739, 0.6643], ["O", 0.555, 0.451, 0.4075], ["O", 0.8921, 0.5282, 0.2247], ["Al", 0.7035, 0.1381, 0.6365], ["Al", 0.2426, 0.5535, 0.7045], ["O", 0.0825, 0.8233, 0.5973], ["O", 0.2891, 0.765, 0.8492], ["O", 0.1115, 0.0117, 0.7978], ["Al", 0.7824, 0.7669, 0.6755], ["O", 0.5216, 0.6325, 0.7981], ["Ta", 0.2252, 0.2453, 0.4835], ["O", 0.2409, 0.3623, 0.615], ["Al", 0.6614, 0.3846, 0.4353], ["O", 0.4779, 0.5989, 0.2893], ["Al", 0.2068, 0.4504, 0.402], ["O", 0.9623, 0.9939, 0.8865], ["O", 0.149, 0.2796, 0.8925], ["N", 0.5661, 0.4692, 0.611], ["Al", 0.9727, 0.8749, 0.3457], ["O", 0.2722, 0.5285, 0.8409], ["O", 0.842, 0.1937, 0.8862], ["O", 0.5882, 0.9664, 0.4226], ["O", 0.8728, 0.6836, 0.5031], ["O", 0.3023, 0.082, 0.5971], ["O", 0.4488, 0.0512, 0.4939], ["O", 0.9388, 0.6852, 0.7917], ["O", 0.586, 0.5844, 0.5002], ["N", 0.5441, 0.0127, 0.6803], ["O", 0.5775, 0.1663, 0.5959], ["O", 0.8544, 0.0309, 0.4223], ["N", 0.1501, 0.7648, 0.501], ["Al", 0.3718, 0.9483, 0.8545], ["O", 0.0575, 0.5809, 0.6073], ["Ta", 0.0083, 0.0435, 0.7444], ["Al", 0.729, 0.2172, 0.3378], ["Al", 0.1916, 0.7902, 0.3501], ["Al", 0.2163, 0.3523, 0.8283], ["H", 0.9623, 0.625, 0.2304], ["H", 0.5904, 0.1912, 0.2541], ["H", 0.6415, 0.7282, 0.1994], ["H", 0.4436, 0.4986, 0.287], ["H", 0.9982, 0.7427, 0.9236], ["H", 0.59, 0.8874, 0.8796], ["H", 0.5619, 0.0389, 0.9188], ["H", 0.171, 0.3467, 0.9206]]}, "structure_after_r2scan": {"lattice_angstrom": [[10.97, 0.0, 0.0], [-5.485, 9.5, 0.0], [0.0, 0.0, 25.452]], "sites_fractional": [["W", 0.1671, 0.6706, 0.0614], ["S", 0.832, 0.3368, 0.0003], ["S", 0.8319, 0.337, 0.1239], ["W", 0.3323, 0.0036, 0.0615], ["S", 0.9988, 0.6692, 0.0007], ["S", 0.0005, 0.6716, 0.1224], ["W", 0.1655, 0.17, 0.0618], ["S", 0.8309, 0.8357, 0.9997], ["S", 0.8339, 0.8378, 0.1231], ["W", 0.332, 0.5035, 0.0621], ["S", 0.9977, 0.17, 0.0008], ["S", 0.9986, 0.1698, 0.1236], ["W", 0.4989, 0.8369, 0.0618], ["S", 0.1655, 0.5027, 0.0], ["S", 0.1655, 0.5042, 0.1237], ["W", 0.4995, 0.3374, 0.062], ["S", 0.1657, 0.0041, 0.9997], ["S", 0.1655, 0.0033, 0.1233], ["W", 0.666, 0.67, 0.062], ["S", 0.3328, 0.3376, 0.0004], ["S", 0.3322, 0.3366, 0.1236], ["W", 0.8321, 0.0027, 0.0617], ["S", 0.4988, 0.6695, 0.0004], ["S", 0.4989, 0.6704, 0.1236], ["W", 0.666, 0.1704, 0.0619], ["S", 0.3331, 0.8376, 0.9996], ["S", 0.3323, 0.8372, 0.1233], ["W", 0.8314, 0.5027, 0.0621], ["S", 0.4994, 0.1712, 0.0002], ["S", 0.4988, 0.1701, 0.1235], ["W", 0.9991, 0.8378, 0.0612], ["S", 0.6658, 0.5037, 0.0001], ["S", 0.6658, 0.5032, 0.1239], ["W", 0.9984, 0.3372, 0.0621], ["S", 0.6658, 0.0032, 0.0004], ["S", 0.6658, 0.0032, 0.1236], ["Al", 0.4706, 0.8427, 0.6298], ["N", 0.0125, 0.3571, 0.416], ["N", 0.3537, 0.295, 0.5352], ["N", 0.7675, 0.9064, 0.5156], ["O", 0.0086, 0.8375, 0.4138], ["Al", 0.6828, 0.7485, 0.835], ["Al", 0.6694, 0.8264, 0.5759], ["O", 0.3017, 0.4286, 0.4572], ["O", 0.8463, 0.0693, 0.7197], ["O", 0.2814, 0.9235, 0.6868], ["Al", 0.4967, 0.5616, 0.4354], ["O", 0.3886, 0.2741, 0.3138], ["Al", 0.7324, 0.86, 0.3748], ["N", 0.3448, 0.3118, 0.7964], ["O", 0.8491, 0.5156, 0.4248], ["Al", 0.0734, 0.9394, 0.8608], ["O", 0.0348, 0.2297, 0.8034], ["O", 0.263, 0.0263, 0.8715], ["Ta", 0.6354, 0.4123, 0.6715], ["O", 0.3194, 0.7524, 0.3183], ["Al", 0.3286, 0.3044, 0.7205], ["N", 0.7736, 0.1668, 0.5058], ["Al", 0.9479, 0.7132, 0.7248], ["Al", 0.4218, 0.7161, 0.8172], ["O", 0.1024, 0.6522, 0.3953], ["N", 0.6065, 0.2355, 0.387], ["O", 0.3846, 0.0222, 0.7887], ["O", 0.5478, 0.2826, 0.8326], ["O", 0.6481, 0.9599, 0.6029], ["O", 0.6631, 0.7307, 0.4259], ["O", 0.8335, 0.1517, 0.3294], ["N", 0.5519, 0.0551, 0.8796], ["O", 0.5927, 0.4748, 0.7435], ["O", 0.6054, 0.7992, 0.3256], ["O", 0.7835, 0.8885, 0.7928], ["Al", 0.42, 0.9421, 0.7347], ["N", 0.3754, 0.4906, 0.6974], ["Al", 0.0574, 0.2524, 0.6496], ["Al", 0.5336, 0.6008, 0.7322], ["Al", 0.6863, 0.9298, 0.7455], ["O", 0.0967, 0.8192, 0.3118], ["O", 0.6328, 0.3467, 0.5049], ["O", 0.3477, 0.8742, 0.5886], ["O", 0.7873, 0.6131, 0.6842], ["Al", 0.4796, 0.0491, 0.4194], ["N", 0.0714, 0.0578, 0.3586], ["O", 0.2854, 0.2001, 0.4177], ["Al", 0.415, 0.5119, 0.6246], ["Al", 0.9631, 0.4781, 0.3853], ["O", 0.6644, 0.5034, 0.3095], ["Al", 0.7217, 0.0052, 0.4646], ["O", 0.8031, 0.4309, 0.8758], ["O", 0.6889, 0.5915, 0.8502], ["Al", 0.9659, 0.1444, 0.8707], ["O", 0.3831, 0.5929, 0.3889], ["Al", 0.8571, 0.5962, 0.848], ["O", 0.7223, 0.7115, 0.2298], ["O", 0.8875, 0.2011, 0.6142], ["Ta", 0.0012, 0.6386, 0.5461], ["Al", 0.5443, 0.4253, 0.5403], ["Al", 0.1847, 0.7632, 0.6475], ["Al", 0.1703, 0.5984, 0.8194], ["Al", 0.1671, 0.0065, 0.4165], ["O", 0.0056, 0.4723, 0.8044], ["O", 0.049, 0.6522, 0.6958], ["O", 0.4425, 0.2398, 0.6873], ["O", 0.9964, 0.7528, 0.8831], ["Al", 0.6198, 0.1826, 0.5281], ["Al", 0.7486, 0.7407, 0.487], ["O", 0.1757, 0.0286, 0.491], ["Al", 0.2362, 0.2165, 0.3476], ["Al", 0.4258, 0.6862, 0.3284], ["Al", 0.9005, 0.1047, 0.5547], ["O", 0.6651, 0.2653, 0.2746], ["O", 0.0427, 0.2305, 0.5075], ["Al", 0.9564, 0.3223, 0.7654], ["Al", 0.5473, 0.4387, 0.8122], ["Al", 0.945, 0.3164, 0.4839], ["O", 0.7711, 0.2299, 0.7842], ["O", 0.8056, 0.8065, 0.6066], ["O", 0.9633, 0.4722, 0.5136], ["O", 0.5184, 0.8762, 0.7735], ["O", 0.2994, 0.9561, 0.3958], ["Al", 0.2367, 0.2043, 0.5936], ["Al", 0.9704, 0.1675, 0.3692], ["O", 0.64, 0.7697, 0.7035], ["O", 0.8671, 0.4186, 0.3278], ["N", 0.7694, 0.3542, 0.6627], ["O", 0.2803, 0.6527, 0.7628], ["Al", 0.421, 0.0773, 0.647], ["O", 0.5659, 0.79, 0.8704], ["O", 0.3089, 0.7003, 0.6609], ["Al", 0.7807, 0.4601, 0.278], ["O", 0.1658, 0.328, 0.3493], ["N", 0.1435, 0.1842, 0.7015], ["Al", 0.5412, 0.3545, 0.3486], ["Al", 0.6606, 0.6722, 0.2938], ["O", 0.8146, 0.7867, 0.3341], ["O", 0.4996, 0.6938, 0.601], ["Ta", 0.2721, 0.947, 0.5359], ["Al", 0.9982, 0.9195, 0.6191], ["Al", 0.361, 0.1571, 0.8182], ["Ta", 0.7169, 0.2414, 0.8524], ["N", 0.9615, 0.8784, 0.6938], ["Al", 0.9982, 0.6906, 0.4423], ["N", 0.0444, 0.0917, 0.5951], ["N", 0.0559, 0.3936, 0.6986], ["Al", 0.963, 0.4753, 0.6651], ["O", 0.5536, 0.4441, 0.41], ["O", 0.8728, 0.5442, 0.2238], ["Al", 0.7031, 0.1398, 0.6365], ["Al", 0.2434, 0.5527, 0.705], ["O", 0.0808, 0.8213, 0.5969], ["O", 0.2929, 0.7662, 0.8495], ["O", 0.0989, 0.0026, 0.7953], ["Al", 0.7775, 0.7642, 0.672], ["O", 0.5228, 0.6305, 0.7978], ["Ta", 0.2209, 0.2405, 0.4842], ["O", 0.2376, 0.3625, 0.6139], ["Al", 0.6706, 0.3886, 0.4365], ["O", 0.4602, 0.5718, 0.2862], ["Al", 0.2084, 0.4474, 0.4014], ["O", 0.9539, 0.9852, 0.8849], ["O", 0.1483, 0.2642, 0.8904], ["N", 0.5611, 0.4643, 0.6114], ["Al", 0.993, 0.8719, 0.3416], ["O", 0.2739, 0.5256, 0.844], ["O", 0.8421, 0.1922, 0.8856], ["O", 0.5686, 0.9583, 0.4284], ["O", 0.873, 0.6818, 0.5046], ["O", 0.299, 0.0808, 0.5979], ["O", 0.4461, 0.0573, 0.4954], ["O", 0.9177, 0.6816, 0.7893], ["O", 0.5803, 0.5778, 0.5028], ["N", 0.5443, 0.0142, 0.6796], ["O", 0.5773, 0.1665, 0.5952], ["O", 0.8377, 0.0172, 0.4118], ["N", 0.1496, 0.7637, 0.5012], ["Al", 0.3721, 0.9491, 0.8546], ["O", 0.0588, 0.5807, 0.6081], ["Ta", 0.0028, 0.0396, 0.7415], ["Al", 0.7361, 0.2316, 0.3353], ["Al", 0.2122, 0.797, 0.3503], ["Al", 0.218, 0.3506, 0.829], ["H", 0.8931, 0.64, 0.2202], ["H", 0.5786, 0.2098, 0.2558], ["H", 0.6497, 0.6955, 0.205], ["H", 0.4085, 0.4701, 0.2843], ["H", 0.008, 0.7413, 0.9204], ["H", 0.5928, 0.8873, 0.8789], ["H", 0.5722, 0.0375, 0.917], ["H", 0.1865, 0.3024, 0.9245]]}, "definitions": "The barrier for holes is the channel's valence edge less the insulator's, and that for electrons is the insulator's conduction edge less the channel's. By our own rule, the glass's valence edge passes over one filled level for every 20 anions, which in oxides usually puts it 0.2 to 0.7 eV under the highest, and with nitrogen can put it further. Its conduction edge passes over up to as many empty levels that are spread over fewer than ten atoms.", "run_times": ["r²SCAN and HSE06 on the channel in our DFT code, 2 runs (3 to 12 atoms): 22 to 28 s each on 16 vCPUs (AMD EPYC, Intel Xeon).", "melt, quench and vibrations of the glass with PET-MAD, 6 runs (123 atoms): 2,243 to 3,190 s each on 4 vCPUs (AMD EPYC).", "r²SCAN relaxation of the glass in our DFT code, 6 runs (123 atoms): 158 to 555 s each on 16 vCPUs (AMD EPYC).", "levels of the glass in our DFT code, once with HSE06 and twice with dielectric-dependent PBE0, 6 runs (123 atoms): 142 to 450 s each on 16 vCPUs (AMD EPYC, Intel Xeon).", "melt and quench of the film with PET-MAD, 16 runs (152 atoms): 901 to 2,633 s each on 4 vCPUs (AMD EPYC, Intel Xeon).", "relaxation of the sheet on the film with PET-MAD and D3, 16 runs (188 atoms): 543 to 1,011 s each on 4 vCPUs (AMD EPYC).", "r²SCAN+rVV10 relaxation of the stack in our DFT code, 16 runs (188 atoms): 51 to 199 s each on 16 vCPUs (AMD EPYC, Intel Xeon)."]}